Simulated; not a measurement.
{"title": "Be dissolved in HfB₂", "series": ["Be in conducting borides, oxides and phosphides, between the sites", "Be in conducting borides, oxides and phosphides, on a metal's site", "Be in conducting borides, oxides and phosphides, on a non-metal's site", "Guests in HfB₂, between the sites", "Guests in HfB₂, on the B site", "Guests in HfB₂, on the Hf site"], "method": "Plane-wave PAW DFT in our DFT code, in a neutral periodic cell of the ideal crystal, of fixed size, at 0 K, with no zero-point energy or spin–orbit coupling. The learned potential PET-OMat-S 1.0 proposed starting structures, and gives none of the values. r²SCAN relaxed them with quicker settings: a 2×2×2 k-mesh, a smearing of 0.2 eV, coarser grids, larger cores for a host's late metals, and plane waves that fade out around 390 eV. r²SCAN's energies are single points at those structures, on a 5×5×5 mesh (interpolated from a coarser one) with that cutoff at 390 eV and a search for lower electronic and magnetic states, and are extrapolated from a smearing of 0.1 eV to none. PBEsol, RPBE and optB86b-vdW gave single points on the coarse mesh, with spin only where r²SCAN has moments and with those structures stretched to each one's own lattice, and take r²SCAN's correction for the mesh.", "definitions": "A solution energy is that of putting one guest atom in the crystal, and is positive where that costs energy. The guest comes from hexagonal close-packed Be. A removed host atom goes to a reservoir at either of two limits. Each is where the host meets that pure element (hexagonal close-packed Hf; α-rhombohedral B) or, if that comes first, where the other element's vacancies cost nothing. Each method has its own limits, which are named as in r²SCAN. These are outer bounds, which ignore antisites, the host's other compounds and any that the guest would form. A relaxation volume is by how much the defect would swell the crystal at a fixed shape (which the bulk modulus also assumes), from the cell's pressure. The strain energy is roughly what that swelling would take off the solution energy, and hasn't been taken off. A route's highest saddle includes the making of any vacancy, and so is its activation energy in equilibrium, along its easiest direction. Routes and sites that aren't listed aren't compared, and may be lower.", "known_errors": "These solution energies haven't been checked against measurements. Interstitials' barriers in compounds haven't been checked against measurements. In compounds, activation energies were on average 51% off the measured ones, and 9 of 10 were too high. That misses our mark for the values. In tests, a final mesh 1.6 times as dense moved 9 solution energies by 0.03 eV on average (0.9% of their size, and 0.06 eV at most). Cells of twice the size moved 15 solution energies by 0.05 eV on average (1.4% of their size, and 0.19 eV at most). VASP in our DFT code's place moved 9 solution energies by 0.01 eV on average (0.3% of their size, and 0.03 eV at most).", "doubts": ["Some of these results are doubtful; see the notes after them."], "host": {"name": "HfB₂", "structure": "AlB₂ type", "space_group": "P6/mmm (191)", "r²SCAN lattice constants, Å": [3.137, 3.137, 3.479], "r²SCAN bulk modulus, GPa": 258, "supercell": "192 sites, at least 12.55 Å from their images", "formation energy, eV per atom": {"r²SCAN": -1.07, "PBEsol": -1.08, "RPBE": -0.98, "optB86b-vdW": -1.04}, "r²SCAN mean Bader charges, e": {"Hf": 1.7, "B": -0.85}, "r²SCAN chemical potentials, in eV from the pure elements'": {"Hf-rich": {"Hf": 0.0, "B": -1.6}, "B-rich": {"Hf": -3.21, "B": 0.0}}}, "sites": {"on the Hf site": {"solution energy, eV": {"against pure Hf": {"r²SCAN": 4.36, "PBEsol": 4.43, "RPBE": 4.03, "optB86b-vdW": 4.27}, "Hf-rich": {"r²SCAN": 4.36, "PBEsol": 4.43, "RPBE": 4.03, "optB86b-vdW": 4.27}, "B-rich": {"r²SCAN": 1.15, "PBEsol": 1.2, "RPBE": 1.1, "optB86b-vdW": 1.14}}, "agreement": "r²SCAN, PBEsol, RPBE and optB86b-vdW put its value against pure Hf from 4.03 to 4.43 eV, a spread of 9% of r²SCAN's value.", "in r²SCAN": {"guest's nearest atoms' distances, Å": {"B": [2.07, 2.07, 2.08, 2.08, 2.08, 2.08]}, "guest's Bader charge, e": 1.67, "guest's Bader volume, Å³": 2.4, "guest's moment, μB": 0.0, "relaxation volume, Å³": -3.4, "those distances in the perfect crystal, Å": {"B": [2.51, 2.51, 2.51, 2.51, 2.51, 2.51, 2.51, 2.51, 2.51, 2.51, 2.51, 2.51], "Hf": [3.14, 3.14, 3.14, 3.14, 3.14, 3.14]}, "guest's distance from the site, Å": 0.7, "largest move of a host atom, Å": 0.04, "strain energy of the fixed cell, eV": 0.0, "atoms around the guest (x y z from it, Å)": "B 0.00 1.79 -1.04; B -1.55 0.89 -1.04; B 1.55 0.89 -1.05; B -1.55 -0.90 -1.04; B 1.55 -0.90 -1.04; B 0.00 -1.80 -1.04; Hf 0.00 0.00 -2.82; B 0.00 1.78 2.42; B -1.54 0.89 2.42; B 1.55 0.89 2.42; B -1.55 -0.90 2.42; B 1.55 -0.90 2.42; B 0.00 -1.79 2.42; Hf -1.55 2.68 0.70; Hf 1.55 2.68 0.70; Hf -3.10 0.00 0.70; Hf 3.11 0.00 0.70; Hf 1.55 -2.69 0.70; Hf -1.55 -2.69 0.70"}}, "on the B site": {"solution energy, eV": {"against pure B": {"r²SCAN": 0.71, "PBEsol": 0.84, "RPBE": 0.67, "optB86b-vdW": 0.75}, "Hf-rich": {"r²SCAN": -0.89, "PBEsol": -0.78, "RPBE": -0.8, "optB86b-vdW": -0.82}, "B-rich": {"r²SCAN": 0.71, "PBEsol": 0.84, "RPBE": 0.67, "optB86b-vdW": 0.75}}, "agreement": "r²SCAN, PBEsol, RPBE and optB86b-vdW put its value against pure B from 0.67 to 0.84 eV, a spread of 24% of r²SCAN's value.", "in r²SCAN": {"guest's nearest atoms' distances, Å": {"B": [1.87, 1.87, 1.87]}, "guest's Bader charge, e": 1.28, "guest's Bader volume, Å³": 2.6, "guest's moment, μB": 0.0, "relaxation volume, Å³": 3.4, "those distances in the perfect crystal, Å": {"B": [1.81, 1.81, 1.81]}, "guest's distance from the site, Å": 0.0, "largest move of a host atom, Å": 0.06, "strain energy of the fixed cell, eV": 0.0, "atoms around the guest (x y z from it, Å)": "B -1.62 -0.94 0.00; B 1.62 -0.94 0.00; B 0.00 1.87 0.00; Hf 1.58 0.91 1.74; Hf 0.00 -1.82 1.74; Hf -1.58 0.91 1.74; Hf -1.58 0.91 -1.74; Hf 0.00 -1.82 -1.74; Hf 1.58 0.91 -1.74; B 3.15 -0.01 0.00; B 1.57 2.73 0.00; B -1.57 2.73 0.00; B -1.58 -2.73 0.00; B 1.58 -2.73 0.00; B -3.15 -0.01 0.00; B 0.00 0.00 3.47; B 0.00 0.00 -3.47"}}, "added, as an interstitial": {"solution energy, eV": {"r²SCAN": 6.44, "PBEsol": 6.5, "RPBE": 6.05, "optB86b-vdW": 6.22}, "agreement": "r²SCAN, PBEsol, RPBE and optB86b-vdW put it from 6.05 to 6.50 eV, a spread of 7% of r²SCAN's value.", "in r²SCAN": {"form": "The guest is on a site of B, 0.08 Å from its centre. Empty or shared site: B (1.7 Å from the guest). An atom of B (1.9 Å from the guest) lies off the sites, 1.41 Å from an atom of B. An atom of B (1.9 Å from the guest) lies off the sites, 1.41 Å from an atom of B.", "guest's nearest atoms' distances, Å": {"B": [1.92, 1.92, 1.93, 1.94]}, "guest's moment, μB": 0.0, "relaxation volume, Å³": 16.3, "atoms around the guest (x y z from it, Å)": "B -1.64 -1.00 0.00; B 1.64 -1.00 0.00; B -0.70 1.80 0.00; B 0.71 1.81 0.00; Hf 0.00 -1.88 -1.74; Hf 0.00 -1.88 1.74; Hf 1.67 0.81 -1.80; Hf -1.67 0.81 1.80; Hf 1.67 0.81 1.80; Hf -1.67 0.80 -1.80; B 3.20 -0.09 0.00; B -3.20 -0.09 0.00; B 1.58 -2.79 0.00; B -1.58 -2.79 0.00; B -1.92 2.72 0.00; B 1.92 2.73 0.00; B 0.00 -0.08 -3.47; B 0.00 -0.08 3.47", "strain energy of the fixed cell, eV": 0.11}}}, "compared": {"Hf-rich": {"lowest of these sites": {"r²SCAN": "B site", "PBEsol": "B site", "RPBE": "B site", "optB86b-vdW": "B site"}, "each route's highest saddle over the guest on its lowest site, eV": {"as an interstitial": {"r²SCAN": 8.88, "PBEsol": 8.48, "RPBE": 8.46, "optB86b-vdW": 8.47}, "by Hf vacancies": {"r²SCAN": 14.57, "PBEsol": 15.13, "RPBE": 13.61, "optB86b-vdW": 14.44}}, "lowest of these routes": {"r²SCAN": "as an interstitial", "PBEsol": "as an interstitial", "RPBE": "as an interstitial", "optB86b-vdW": "as an interstitial"}}, "B-rich": {"lowest of these sites": {"r²SCAN": "B site", "PBEsol": "B site", "RPBE": "B site", "optB86b-vdW": "B site"}, "each route's highest saddle over the guest on its lowest site, eV": {"as an interstitial": {"r²SCAN": 7.27, "PBEsol": 6.87, "RPBE": 7.0, "optB86b-vdW": 6.9}, "by Hf vacancies": {"r²SCAN": 6.54, "PBEsol": 7.04, "RPBE": 6.28, "optB86b-vdW": 6.63}}, "lowest of these routes": {"r²SCAN": "by Hf vacancies", "PBEsol": "as an interstitial", "RPBE": "by Hf vacancies", "optB86b-vdW": "by Hf vacancies"}}}, "notes_on_the_results": {"doubts": ["In r²SCAN the guest and a vacancy on the Hf sites still repel by 0.43 eV when 5.43 Å apart. If that comes from the cell's size, that site's solution, binding and activation energies are off by up to as much.", "The route as an interstitial has doubts, which its own record lists.", "The route by Hf vacancies has doubts, which its own record lists."]}, "run_times": ["r²SCAN relaxation of the perfect supercell, in our DFT code (192 atoms): 156 s on 16 vCPUs (AMD EPYC).", "r²SCAN single points at the full cutoff, on the fine mesh with a search for lower electronic states, and on the coarse mesh, in our DFT code (192 atoms): 618 s on 32 vCPUs (AMD EPYC).", "single points in PBEsol, RPBE, optB86b-vdW, in our DFT code (192 atoms): 311 s on 8 vCPUs (AMD EPYC).", "relaxations of a reference crystal or molecule in each functional, in our DFT code, 8 runs (2 to 36 atoms): 5 to 49 s each on 8 vCPUs (AMD EPYC).", "a search for single sites' forms with the learned potential PET-OMat-S 1.0, which only proposes structures, 2 runs (192 atoms): 105 to 244 s each on 4 vCPUs (AMD EPYC).", "r²SCAN relaxations of one site, in our DFT code, 2 runs (192 atoms): 202 to 811 s each on 8 vCPUs (AMD EPYC 9755).", "r²SCAN single points at the full cutoff, on the fine mesh with a search for lower electronic states, and on the coarse mesh, in our DFT code, 6 runs (192 to 193 atoms): 41 to 54 s each on one H100.", "single points in PBEsol, RPBE, optB86b-vdW, in our DFT code, 3 runs (192 to 193 atoms): 12 to 31 s each on one H100.", "a search for forms and paths with the learned potential PET-OMat-S 1.0, which only proposes structures (193 atoms): 3,351 s on 8 vCPUs (AMD EPYC).", "a stretch of the search for the lowest path, which is many r²SCAN relaxations and elastic bands, in our DFT code (193 atoms): 812 s on one H100."]}